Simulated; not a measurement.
{"formula": "HfPdGa", "space_group": "P-62c", "property": "surface energy and work function", "of": {"face": "(1 0 -1 0)", "terminations": ["half a plane of Ga, with 2 Pd at 0.40 Å beneath it as cut", "half a plane of Ga, with Hf at 1.53 Å beneath it as cut"]}, "method": {"name": "r²SCAN on a slab", "program": "dft", "known_error": "In our r²SCAN tests, work functions were 0.2 eV too low on average and up to 0.7 (37 faces of 16 crystals), and five elements' mean surface energies within 21% of measurement; compounds' are untested."}, "notes": ["The surface stress is rough: in our test on one face of a metal, it went from 0.8 to 1.9 N/m with the mesh and the thickness.", "The cut leaves half of one plane on each side, and a face that ends in a whole plane can have very different values.", "The cut breaks 20.2 Hf–Ga (2.95 to 3.13 Å), 12.1 Hf–Pd (2.77 to 2.85 Å), 12.1 Pd–Ga (2.59 to 2.66 Å) and 4.0 Hf–Hf (3.57 Å) bonds per nm², for the two new faces together.", "The slab's two sides differ, so its energy and stress are their means, and any pair of numbers is in the order of the terminations.", "The slab is bare and stoichiometric. A learned potential (PET-OMat) chose its cut and starting positions, from which r²SCAN relaxed it, with its middle held. A reconstruction may have been missed, and no other thickness was tried.", "The values leave out spin–orbit coupling."], "values": {"mean_surface_energy_J_per_m2": 1.97, "work_function_eV": [4.52, 4.26], "mean_tensile_surface_stress_averaged_over_directions_N_per_m": 1.6, "outer_atoms_move_out_from_slab_middle_A": [{"Ga": 0.02}, {"Ga": -0.47}]}, "structure": {"cell": {"a": 7.152, "c": 6.922}, "sites": [["Hf", "6h", 0.0216, 0.409, 0.25], ["Pd", "2b", 0, 0, 0.25], ["Pd", "4f", "1/3", "2/3", 0.5318], ["Ga", "6g", 0.7314, 0, 0]], "relaxed_in": "r²SCAN", "starting_structure": "a measured one from the Crystallography Open Database", "slab": {"atoms": 72, "thickness_A": 12.4, "surface_cell": {"a": 6.92, "b": 14.3, "gamma": 90.0}}}, "ground_state": {"method": "r²SCAN", "program": "dft", "energy_above_hull_meV_per_atom": 5, "magnetic_order": "none"}, "notes_on_the_results": {"notes": ["Another cut of this face gives 1.88 J/m², as the mean of its two sides.", "The remaining notes are on the crystal's structure and ground state.", "The crystal lies 5 meV per atom above another structure of this formula, one built by analogy with a form of HfPdGe, in space group P2_1/m."]}, "run_times": {"this_property": ["The learned potential PET-OMat, first guess at the structure, which DFT may not use (18 atoms): 11 s on 4 vCPUs (AMD EPYC).", "The learned potential PET-OMat, screening and relaxations of candidate slabs, 3 runs (at most 112 atoms): from 78 s (1 face) to 3.5 min (12 faces) on 16 vCPUs (AMD EPYC), summing to 7.3 min.", "r²SCAN relaxation in a fixed cell, 6 runs (cell with vacuum): from 1.9 min (36 atoms, 36 k-points, 6 steps) to 7.1 min (72 atoms, 18 k-points, 6 steps) on 16 vCPUs (AMD EPYC), summing to 29 min.", "r²SCAN single point, 11 runs: from 30 s (18 atoms, 640 k-points) to 8.1 min (90 atoms, 30 k-points, cell with vacuum) on 16 vCPUs (AMD EPYC), summing to 38 min.", "Together these used 20 vCPU-hours.", "These runs were for 6 cuts of its faces together."]}}